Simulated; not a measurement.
{"material": "amorphous Zn₇₅Sn₂₀In₅ oxide", "nominal_atomic_percent": {"In": 2.25, "O": 55.06, "Sn": 8.99, "Zn": 33.71}, "how_its_cells_were_made": "The learned potential PET-MAD-S 1.6 cooled 6 melts of about 99 atoms (starting temperature 3200 to 3600 K) at 71 to 230 K/ps, with its pressure corrected to DFT's, to 45% of their starting temperature, and then to 300 K in a few ps. VASP, in r²SCAN+rVV10 without spin, then relaxed each glass's atoms and volume at 0 K. Springs kept the hot anions from pairing. So fast a quench leaves more disorder than a real glass has, and the composition may really crystallise or unmix.", "cell": "Number 6 of 6. One cell's values scatter about the glass's.", "atoms_in_the_cell": {"In": 4, "O": 55, "Sn": 8, "Zn": 33}, "structure": {"method": "A learned potential's quench, last relaxed in r²SCAN+rVV10 by our DFT code.", "cubic_cell_side_angstrom": 10.783, "positions_angstrom": {"In": [[1.52, 8.6, 3.15], [7.0, 9.42, 5.57], [10.15, 3.71, 7.08], [3.9, 6.97, 0.96]], "O": [[3.6, 1.16, 5.27], [9.24, 5.34, 7.94], [10.11, 10.65, 7.05], [10.54, 3.95, 2.94], [3.0, 4.15, 4.71], [9.09, 2.55, 5.56], [6.68, 6.28, 0.41], [4.93, 9.42, 4.79], [1.97, 6.95, 0.26], [1.12, 8.92, 5.15], [8.87, 10.16, 4.35], [8.38, 5.38, 5.08], [3.1, 1.19, 0.3], [0.37, 8.98, 1.41], [5.15, 6.17, 4.77], [2.81, 10.24, 2.45], [7.95, 10.51, 8.91], [2.34, 2.62, 2.47], [3.11, 7.17, 6.61], [0.42, 8.12, 8.44], [7.32, 8.12, 3.89], [2.33, 10.36, 7.39], [8.36, 4.1, 0.61], [0.73, 1.52, 4.78], [5.13, 8.52, 1.28], [8.62, 8.39, 6.65], [8.4, 7.96, 9.63], [3.12, 3.86, 10.08], [10.31, 5.87, 10.7], [3.99, 4.17, 7.2], [8.2, 2.19, 3.01], [0.54, 4.65, 5.51], [6.3, 6.45, 7.51], [1.37, 5.13, 8.27], [6.16, 3.92, 9.76], [5.27, 9.32, 7.49], [8.09, 9.49, 1.55], [6.88, 4.69, 3.02], [8.94, 2.4, 8.35], [4.32, 4.96, 1.64], [6.12, 3.41, 5.62], [10.53, 10.32, 9.89], [5.8, 10.52, 10.37], [5.53, 2.63, 1.35], [10.52, 1.01, 2.15], [3.03, 9.51, 10.14], [8.42, 1.46, 0.4], [3.07, 7.17, 3.12], [0.25, 2.62, 10.73], [4.34, 6.65, 9.59], [10.41, 7.17, 3.16], [0.84, 2.29, 7.87], [4.54, 1.38, 8.36], [6.81, 0.5, 6.5], [5.5, 0.15, 2.35]], "Sn": [[1.3, 3.28, 4.11], [9.68, 2.78, 1.45], [3.61, 3.04, 1.03], [6.41, 4.42, 1.11], [6.09, 0.12, 8.39], [9.46, 9.24, 8.45], [4.2, 10.26, 0.82], [7.69, 3.5, 4.47]], "Zn": [[10.65, 6.28, 8.85], [7.27, 9.21, 10.58], [0.24, 6.89, 1.28], [6.92, 6.32, 4.01], [1.72, 8.5, 7.0], [1.32, 3.47, 9.39], [2.98, 0.34, 9.05], [9.7, 1.09, 4.04], [1.13, 0.84, 6.54], [6.15, 5.88, 9.32], [5.5, 5.12, 6.38], [8.53, 6.29, 10.71], [3.91, 5.34, 3.54], [10.36, 1.37, 9.28], [4.57, 3.29, 8.79], [4.26, 2.81, 5.78], [6.35, 9.15, 2.62], [7.88, 2.93, 9.79], [4.15, 0.24, 3.75], [8.17, 6.48, 6.88], [10.11, 9.32, 5.55], [4.0, 10.4, 6.35], [1.59, 0.87, 1.77], [1.23, 8.86, 10.34], [3.99, 7.72, 4.88], [2.61, 5.85, 9.51], [6.97, 1.19, 1.65], [9.08, 8.62, 3.01], [9.68, 10.47, 0.89], [4.58, 7.59, 7.9], [8.58, 1.14, 6.89], [2.39, 5.21, 6.52], [10.14, 5.6, 4.21]]}}, "density": {"method": "The volume that VASP's r²SCAN+rVV10 gave after the learned potential's quench.", "known_error": "It was 4% from the measured density (root mean square) in 45 oxide glasses and dense films.", "g_per_cm3": 5.89}, "thermal_conductivity": {"method": "Calculated by the harmonic theory of Allen and Feldman, in r²SCAN+rVV10 without spin, by our plane-wave PAW DFT code. That relaxed the cell's atoms again at its volume, to 0.003 eV/Å, and found its force constants by perturbation theory, at 500 eV and Γ. They were interpolated to 4×4×4 wavevectors, with the long-ranged forces of the Born charges. A mode's diffusivity sums its couplings to the others by the heat flux, and we gave that sum's delta function a Gaussian's standard deviation of 0.95 meV, which is four spacings of the lower half of the modes. The modes have Bose–Einstein statistics, and the structure is frozen at every temperature. Anharmonicity, the long free paths of sound waves, any electrons' heat and a film's interfaces are left out.", "known_error": "It usually reads low, and it failed its check on films. For about 55 bulk oxide glasses at room temperature, it gave a median 0.8 of the measured value, and 0.65 to 1.1 for eight in ten. About a quarter of those were measured as diffusivities, which we multiplied by our own heat capacities. For 19 oxide and nitride films the median was 0.8 too, but that range was 0.5 to 1.6, and it predicted the changes between one laboratory's films no better than assuming none. In–Zn and In–Ga–Zn oxides read 0.45 to 0.75, and no oxide of Hf or Zr could be checked. Other temperatures are nearly unchecked, and the cold values can be much lower still, as Si₃N₄'s was at 100 K.", "at_300_k_w_per_m_k": 0.721, "along_x_y_and_z_at_300_k_w_per_m_k": [0.75, 0.66, 0.752], "by_temperature_w_per_m_k": {"100 K": 0.433, "150 K": 0.552, "200 K": 0.631, "250 K": 0.685, "300 K": 0.721, "400 K": 0.764, "500 K": 0.787, "600 K": 0.8}}, "dielectric_response": {"method": "Perturbation theory in r²SCAN+rVV10 by our DFT code, on a shifted 2×2×2 mesh, with the ions' part from the harmonic modes at Γ. One soft mode can dominate that part in a cell.", "known_error": "These weren't themselves checked against measurements. In 356 oxide cells both constants were a median 2% above those of a method in VASP, whose static constant erred by about 25% against measured oxides. That one was 1.6 to 1.8 times too high for five of nine films with much La or Zr, and only 0.4 to 0.6 of the four highest measured constants, those of Nb₂O₅, SrTa₂O₆, LaLuO₃ and a bismuth borate.", "electronic_dielectric_constant": 4.28, "static_dielectric_constant": 13.0, "mean_born_charges_e": {"In": 3.2, "O": -2.06, "Sn": 3.83, "Zn": 2.11}}, "notes_on_the_results": {"remarks": ["1 of the 6 melts showed Bragg peaks at first, and ended amorphous only when cooled again, faster."]}, "run_times": ["r²SCAN+rVV10 relaxation, perturbation theory with a field and Allen–Feldman sums in our DFT code (100 atoms): 779 s on 16 vCPUs (AMD EPYC)."]}